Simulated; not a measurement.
{"formula": "Au2GeS3", "space_group": "Cmc2_1", "property": "band gap", "method": {"name": "HSE06, without phonons or spin–orbit coupling, but for the values that name the coupling", "program": "dft", "known_error": "In our tests on 150 semiconductors to which it gave 1 to 4 eV, HSE06 missed the measured gap by 0.3 eV on average, and was up to about 1 eV too narrow in ionic ones."}, "notes": ["HSE06's band edges were sought on its k-mesh, at points where the ground state's bands lie at or near their edges, and where its own levels pointed to a narrower gap. So a place that symmetry doesn't fix is usually taken from those bands, and is only rough.", "The change that spin–orbit coupling makes to the gap is from HSE06 made self-consistent with it.", "In our tests on 16 gaps under 4 eV, HSE06 with the coupling was 0.2 eV narrower than measured on average, and it can be 1 eV narrower in an ionic crystal.", "Coordinates of k are in the reciprocal axes of the conventional cell."], "caution": "The crystal's structure or ground state is in some doubt; see the notes after the results.", "structure": {"cell": {"a": 11.521, "b": 7.906, "c": 6.072}, "sites": [["Au", "8b", 0.138, 0.0065, 0], ["Ge", "4a", 0, 0.3608, 0.334], ["S", "4a", 0, 0.376, 0.707], ["S", "8b", 0.1629, 0.2192, 0.2584]], "relaxed_in": "r²SCAN+rVV10", "starting_structure": "a calculated one from the Alexandria database"}, "values": {"band_gap_eV": 1.65, "gap_type": "indirect", "valence_top_at": "Γ", "conduction_bottom_at": "near k = (0, 0.72, 0)", "least_direct_gap_eV": 2.04, "least_direct_gap_at": "near k = (0, 0.11, 0)", "band_gap_with_spin_orbit_eV": 1.54, "least_direct_gap_with_spin_orbit_eV": 1.94}, "ground_state": {"method": "r²SCAN+rVV10", "program": "dft", "energy_above_hull_meV_per_atom": 49, "band_gap_eV": 1.04, "band_gap_with_spin_orbit_eV": 0.94, "magnetic_order": "none"}, "notes_on_the_results": {"notes": ["The remaining notes are on the crystal's structure and ground state.", "Learned potentials relaxed some other structures of this formula and put them higher, and DFT didn't calculate them, so one may still be lower."]}, "run_times": {"this_property": ["HSE06 single point with band energies, 2 runs (12 atoms): 32 s (3×3×3 k-mesh, bands at 2 k-points) and 83 s (75 k-points, bands at 5 k-points) on 16 vCPUs (AMD EPYC).", "HSE06+SOC single point with band energies (12 atoms, 3×3×3 k-mesh, bands at 2 k-points): 2.4 min on 32 vCPUs (AMD EPYC).", "Together these used 1.8 vCPU-hours."]}}